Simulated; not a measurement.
{"formula": "Ce2WMoN6", "space_group": "P2_1/c", "property": "plasma frequency and Fermi velocity", "method": {"name": "r²SCAN", "program": "The DFT code and BoltzTraP2 26.3.1", "known_error": "In our tests on 28 metals, its plasma frequencies missed the measured ones by 13% in the median and were mostly too high, most of all in the magnets Fe and FeSn, at 1.7 and 2.6 times the measured."}, "notes": ["BoltzTraP2 interpolated the bands from 1743 irreducible k-points. The sums over the Fermi surface are at 300 K, without spin–orbit coupling. The plasma frequency is Drude's, unscreened. All electrons are taken to have one mean free path λ, which isn't calculated. Correlations that make electrons heavier are left out.", "Where Ce's 4f states lie at the Fermi level, their correlation can make the real velocity and plasma frequency far lower.", "The remaining notes are on the crystal's structure and ground state.", "r²SCAN leaves the 4f electron of trivalent Ce at the Fermi level, which can make an insulator a metal. A partly filled 4f shell has several states in r²SCAN, and a calculation can end in one that is up to 0.1 eV per atom above the lowest."], "structure": {"cell": {"a": 5.509, "b": 5.599, "c": 9.593, "beta": 125.03}, "sites": [["Ce", "4e", 0.2468, 0.048, 0.7503], ["W", "2a", 0, 0, 0], ["Mo", "2d", 0.5, 0, 0.5], ["N", "4e", 0.1577, 0.2002, 0.4603], ["N", "4e", 0.2606, 0.6984, 0.46], ["N", "4e", 0.326, 0.0177, 0.2492]], "relaxed_in": "r²SCAN", "starting_structure": "a calculated one from the Alexandria database"}, "values": {"plasma_frequency_eV": 2.8, "rms_fermi_velocity_1e5_m_per_s": 2.6, "resistivity_times_mean_free_path_1e-16_ohm_m2": 18.0, "lowest_plasma_frequency_eV": 2.61, "highest_plasma_frequency_eV": 2.92, "resistivity_times_mean_free_path_along_best_axis_1e-16_ohm_m2": 17.0, "resistivity_times_mean_free_path_along_worst_axis_1e-16_ohm_m2": 20.0}, "ground_state": {"method": "r²SCAN", "program": "dft", "energy_above_hull_meV_per_atom": 1, "magnetic_order": "none"}, "notes_on_the_results": {"notes": ["The plasma frequency is 2.92 eV along b, 2.86 at 24° from [101] and 2.61 at 12° from [10−1], with a root mean square of 2.80. On their own k-mesh, these sums have 0.54 states per eV and atom at the Fermi level.", "The resistivity times λ is 17.0 × 10⁻¹⁶ Ω m² along b, 17.2 at 24° from [101] and 20.0 at 11° from [10−1], with a harmonic mean of 18.0."]}, "run_times": {"this_property": ["r²SCAN single point with band energies, 8 runs (20 atoms, 200 k-points): from 12 s (bands at 88 k-points) to 70 s (bands at 872 k-points) on 16 vCPUs, summing to 4.1 min.", "BoltzTraP2, band interpolation and Boltzmann transport, 4 runs (20 atoms, 17 bands): from 6 s (88 irreducible k-points) to 23 s (1,743 irreducible k-points) on 4 vCPUs (AMD EPYC), summing to 44 s.", "Together these used 68 vCPU-minutes."]}}